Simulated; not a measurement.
{"formula": "KAgYCl5", "space_group": "C2/c", "property": "orbital make-up of the electronic states", "method": {"name": "r²SCAN+rVV10, with Löwdin's projections of the states", "program": "our DFT code", "known_error": "In our tests on 61 crystals, our DFT code and VASP agreed within 0.05 eV on a centre and 1 point on a share nine times in ten, but another choice of orbitals often changes a share by 10 to 60% of itself, and typically moves a centre by 0.1 eV, or by 0.3 for an early metal's d and 0.7 for a metal's p."}, "notes": ["Our DFT code projects the states on free atoms' orbitals, made orthogonal by Löwdin's method, and our own script averages over energy, so counts and shares are approximate.", "A shell's centre is the mean energy of the middle 80% of its filled states, over all its element's atoms, and its marks are the means around their 10% and 90% points. Its count includes its share of the bonds, so a formally empty shell has one too.", "Energies are from the valence-band top, and states are counted down to −12 eV, or −17 for K 3p, Y 4d and Cl 3p. A shell may have gaps between its marks, so its centre is a mean and needn't be a level. Weight in a distant band can pull a mark far out, and the centre too.", "The shares of the highest filled and the lowest empty state are means over any states that are degenerate with them. Those within 0.3 eV can differ, since a flatter band nearby can outweigh that state.", "The rest of the states lies in shells that aren't named, such as most elements' outer s, or in no orbital, as between the atoms. At the lowest empty state it is so large that the named shells are a poor description. Most metals' empty p shells aren't projected on, so their neighbours' counts and shares take in part of that weight.", "The d shell of Y is wide enough to take in part of the neighbours' states, so its weight in the filled states can be too high.", "The remaining notes are on the crystal's structure and ground state.", "r²SCAN+rVV10 puts Cu's and Ag's filled d levels too high, so such a compound's gap is typically 1 to 2 eV too narrow, and can close."], "values": {"filled_shells": {"K 3p": {"electrons_per_atom": 6.0, "centre_eV": -12.14, "lower_mark_eV": -12.2, "upper_mark_eV": -12.1}, "Ag 4d": {"electrons_per_atom": 9.9, "centre_eV": -1.44, "lower_mark_eV": -3.2, "upper_mark_eV": -0.2}, "Y 4d": {"electrons_per_atom": 1.6, "centre_eV": null, "lower_mark_eV": null, "upper_mark_eV": -1.3}, "Cl 3p": {"electrons_per_atom": 5.5, "centre_eV": -2.29, "lower_mark_eV": -3.5, "upper_mark_eV": -0.8}}, "shares_within_0.3_eV_of_the_valence_band_top_percent": {"Ag 4d": 50, "Cl 3p": 46, "Y 4d": 1, "the rest": 2}, "shares_within_0.3_eV_of_the_conduction_band_bottom_percent": {"Y 4d": 65, "Cl 3p": 4, "the rest": 30}, "shares_of_the_highest_filled_state_percent": {"Cl 3p": 51, "Ag 4d": 47, "the rest": 2}, "shares_of_the_lowest_empty_state_percent": {"Y 4d": 41, "Cl 3p": 2, "the rest": 57}}, "structure": {"cell": {"a": 8.294, "b": 12.007, "c": 9.566, "beta": 106.78}, "sites": [["K", "4e", 0, 0.3649, 0.25], ["Ag", "4e", 0, 0.6675, 0.25], ["Y", "4a", 0, 0, 0], ["Cl", "4e", 0, 0.0964, 0.25], ["Cl", "8f", 0.1291, 0.1887, 0.614], ["Cl", "8f", 0.1882, 0.4337, 0.9722]], "relaxed_in": "r²SCAN+rVV10", "starting_structure": "a calculated one from the Alexandria database"}, "ground_state": {"method": "r²SCAN+rVV10", "program": "our DFT code", "energy_above_hull_meV_per_atom": 57, "magnetic_order": "none"}, "notes_on_the_results": {"notes": ["Part of Y 4d lies far down, among the s bands, which pull its lower mark down to −14.4 eV, and can pull its centre too, which comes out at −4.33 eV, so neither is given as a value.", "The highest energy at which K 3p holds most of the states is −12.05 eV, and the next band begins 8.00 eV above that."]}, "run_times": {"this_property": ["Our DFT code, r²SCAN+rVV10 single point with density of states (16 atoms, 48 k-points, 486-point k-mesh for the density of states): 74 s on 16 vCPUs (Intel Xeon)."]}}